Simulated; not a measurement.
{"reaction": "Ge(triaz)2 → Ge(triaz) + triaz", "what": "Loss of triaz from bis(1,3-diisopropyltriazenido)germanium as a radical, in the gas", "ligands": {"triaz": "1,3-diisopropyltriazenido"}, "about": "Each species is calculated as one uncharged molecule in vacuum, in its lowest form found, whatever its form in a real solid, liquid or vapour. Molecules are chosen to fill series, and some have never been made.", "series": ["Loss of triaz from M(triaz)2 as a radical, in the gas", "Loss of X from GeX2 as a radical, in the gas"], "method": {"program": "The DFT code, in Gaussian basis sets, with all electrons and scalar relativity (X2C).", "structures": "Shapes, conformers and spins were searched with the learned potential OrbMol-v2. The lowest few of each spin were then relaxed in PBE0-D3(BJ), which also gave the harmonic vibrations. That used x2c-TZVPPall on C and H, and the energies' basis on other atoms.", "energies": "Single points on those structures, each with a search for lower electronic states, in x2c-TZVPPall (quadruple zeta from K on) with added diffuse functions, and with no counterpoise correction. Open shells are unrestricted, and so is a singlet where that lowers it. Each species has the spin that is lowest in ωB97M-V, which is the main method. ωB97M(2) is a double hybrid.", "thermal_terms": "An ideal gas at 1 bar, of rigid rotors with PBE0-D3(BJ)'s unscaled harmonic vibrations. The entropy of modes under about 100 cm⁻¹ is damped by Grimme's formula. Only one conformer counts, so entropies and free energies of floppy molecules are rough. All the methods share these terms, and the spin–orbit shift.", "charges_and_bond_orders": "Intrinsic charges and spin populations come from the DFT code's own form of intrinsic atomic orbitals, and bond orders are Wiberg–Mayer indices in similar orbitals.", "spin_orbit_coupling": "Only degenerate radicals' first-order lowering is counted, from their PBE0 orbitals, or for a free atom from the DFT code's built-in PBE atom."}, "check_against_measurements": "This reaction counts as unchecked, as the check had too few cases like it. On 36 measured main-group bond enthalpies (nearly all to H, halogens or alkyls, and none of them to Ga or In), ωB97M-V is off by a mean of 10 kJ/mol (3.1%), and passes the marks that were set beforehand.", "check_of_the_search": "Of 139 random reactions that were searched again, with 2.5 times the effort and other random starts, 0 of 263 species and 2 of 32 saddles came out over 4 kJ/mol lower. The largest fall in a barrier was 41 kJ/mol (13%). The reaction enthalpies moved by a mean of 0.1 kJ/mol (0.04%). That leaves out 1 whose repeat hadn't ended.", "products_less_reactants": {"enthalpy_at_298_K_kJ_per_mol": {"ωB97M-V": 287.1, "PBE0-D3(BJ)": 263.8, "r²SCAN-D4": 251.6, "ωB97M(2)": 293.8}, "agreement": "The 4 values agree on its sign. They span 42 kJ/mol, or 15% of ωB97M-V's.", "its_parts_kJ_per_mol": {"ωB97M-V electronic energy": 297.8, "spin–orbit shift": 0.0, "PBE0-D3(BJ) zero-point energy": -11.6, "heating to 298 K": 0.9}, "PBE0-D3(BJ)_entropy_at_298_K_J_per_mol_K": 228, "ωB97M-V_Gibbs_energy_at_1_bar_kJ_per_mol": {"298 K": 219, "500 K": 171, "700 K": 123}, "D3(BJ)_dispersion's_part_of_PBE0's_value_kJ_per_mol": 31.9}, "the_broken_bond_in_PBE0-D3(BJ)": {"ligand": "triaz", "binds": "by 2 of its 2 possible donor atoms", "distances_Å": {"Ge–N": [1.97, 2.272]}, "sum_of_those_bonds'_orders": 1.07, "ligand's_intrinsic_charge_e": -0.24, "ligand's_Bader_charge_e": -0.6, "electronic_energy_to_part_the_unrelaxed_fragments_kJ_per_mol": 338, "their_relaxation_afterwards_kJ_per_mol": {"the rest": -21, "the ligand": -43}}, "ceilings_on_the_rate": {"method": "A rough ceiling, as no path was searched: the equilibrium constant, times the rate at which the two products would rejoin if every collision of hard spheres 5 Å across did so, and at most kT/h. A barrier to rejoining, a change of spin or the need to line up makes the real rate lower, perhaps by powers of ten. It's the forward rate alone, in the high-pressure limit, so a small molecule at a reactor's pressure can be far slower, and a surface far faster. The rates aren't checked against measurements, and an error of 10 kJ/mol changes one 8-fold at 300 °C. The methods share their entropies, whose error can be tenfold too, and isn't in the spread.", "200 °C": {"log10_of_the_rate_per_s": {"ωB97M-V": -9.9, "PBE0-D3(BJ)": -7.4, "r²SCAN-D4": -6.0, "ωB97M(2)": -10.7}, "spread_across_methods_in_powers_of_ten": 4.7, "in_ωB97M-V": {"set_by": "the products' parting", "ΔH_kJ_per_mol": 285, "log10_of_the_prefactor_of_exp(−ΔH/RT)_per_s": 21.6}}, "300 °C": {"log10_of_the_rate_per_s": {"ωB97M-V": -4.4, "PBE0-D3(BJ)": -2.2, "r²SCAN-D4": -1.1, "ωB97M(2)": -5.0}, "spread_across_methods_in_powers_of_ten": 3.8, "in_ωB97M-V": {"set_by": "the products' parting", "ΔH_kJ_per_mol": 284, "log10_of_the_prefactor_of_exp(−ΔH/RT)_per_s": 21.5}}, "400 °C": {"log10_of_the_rate_per_s": {"ωB97M-V": -0.5, "PBE0-D3(BJ)": 1.3, "r²SCAN-D4": 2.3, "ωB97M(2)": -1.0}, "spread_across_methods_in_powers_of_ten": 3.3, "in_ωB97M-V": {"set_by": "the products' parting", "ΔH_kJ_per_mol": 283, "log10_of_the_prefactor_of_exp(−ΔH/RT)_per_s": 21.5}}}, "species": [{"species": "Ge(triaz)2", "name": "bis(1,3-diisopropyltriazenido)germanium", "formula": "C12H28GeN6", "spin": "singlet", "spins_tried": ["singlet", "triplet"], "starts_relaxed": {"by the learned potential": 58, "by DFT, until clearly higher": 5}, "in_PBE0-D3(BJ)": {"bonds_to_the_centre": [{"ligand": "triaz", "count": 1, "binds": "by 2 of its 2 possible donor atoms", "distances_Å": {"Ge–N": [1.995, 2.2]}, "sum_of_those_bonds'_orders": 1.11, "ligand's_intrinsic_charge_e": -0.23}, {"ligand": "triaz", "count": 1, "binds": "by 2 of its 2 possible donor atoms", "distances_Å": {"Ge–N": [1.97, 2.272]}, "sum_of_those_bonds'_orders": 1.07, "ligand's_intrinsic_charge_e": -0.24}], "angles_degrees": {"N–Ge–N": [58, 59, 90, 93, 99, 136]}, "centre's_charge_e": {"intrinsic": 0.46, "Bader": 1.19}, "dipole_moment_D": 0.34, "highest_filled_level_eV": -5.92, "orbital_gap_eV": 5.24, "zero_point_energy_kJ_per_mol": 1075.7, "entropy_at_298_K_J_per_mol_K": 682, "strongest_harmonic_infrared_bands_[cm⁻¹,km/mol]": [[1424, 226], [1437, 208], [1467, 207], [3048, 135], [3132, 229]], "atoms_Å": "Ge 0.000 0.000 0.000; C 0.084 3.675 1.363; C 0.290 2.555 2.373; C -0.910 2.406 3.290; N 0.545 1.301 1.689; N 1.776 0.990 1.553; N 1.856 -0.004 0.732; C 3.158 -0.594 0.503; C 3.277 -1.917 1.244; C 3.395 -0.747 -0.989; H -0.098 4.625 1.871; H -0.776 3.458 0.725; H 0.962 3.786 0.726; H 1.182 2.777 2.971; H -1.097 3.336 3.829; H -1.806 2.169 2.712; H -0.750 1.611 4.020; H 3.887 0.112 0.915; H 4.258 -2.367 1.079; H 2.512 -2.613 0.897; H 3.141 -1.767 2.316; H 4.363 -1.215 -1.179; H 2.622 -1.377 -1.431; H 3.375 0.223 -1.489; C 1.250 -4.200 -1.213; C 0.020 -3.320 -1.376; C -0.064 -2.729 -2.773; N 0.025 -2.235 -0.406; N -0.751 -2.396 0.589; N -0.816 -1.286 1.251; C -1.516 -1.252 2.520; C -0.557 -1.580 3.657; C -2.741 -2.150 2.533; H 1.298 -4.613 -0.205; H 1.220 -5.030 -1.923; H 2.164 -3.632 -1.395; H -0.872 -3.928 -1.188; H 0.795 -2.083 -2.968; H -0.968 -2.131 -2.891; H -0.070 -3.520 -3.525; H -1.841 -0.216 2.637; H -0.207 -2.611 3.567; H 0.310 -0.919 3.626; H -1.049 -1.467 4.625; H -3.278 -2.025 3.474; H -3.416 -1.903 1.712; H -2.459 -3.198 2.434"}}, {"species": "Ge(triaz)", "name": "(1,3-diisopropyltriazenido)germanium", "formula": "C6H14GeN3", "spin": "doublet", "⟨S²⟩_in_ωB97M-V": 0.759, "spins_tried": ["doublet", "quartet"], "starts_relaxed": {"by the learned potential": 74, "by DFT, until clearly higher": 6}, "in_PBE0-D3(BJ)": {"bonds_to_the_centre": [{"ligand": "triaz", "count": 1, "binds": "by 2 of its 2 possible donor atoms", "distances_Å": {"Ge–N": [1.97, 1.97]}, "sum_of_those_bonds'_orders": 1.56, "ligand's_intrinsic_charge_e": -0.24}], "angles_degrees": {"N–Ge–N": [63]}, "centre's_charge_e": {"intrinsic": 0.24, "Bader": 0.74}, "centre's_intrinsic_spin_population": 0.76, "dipole_moment_D": 0.5, "highest_filled_level_eV": -4.85, "orbital_gap_eV": 2.88, "zero_point_energy_kJ_per_mol": 534.9, "entropy_at_298_K_J_per_mol_K": 471, "strongest_harmonic_infrared_bands_[cm⁻¹,km/mol]": [[1327, 404], [1389, 76], [3046, 69], [3124, 106], [3140, 77]], "atoms_Å": "Ge 0.000 0.000 0.000; C -0.063 2.618 -2.491; C 1.071 1.619 -2.608; C 0.924 0.736 -3.839; N 1.113 0.827 -1.399; N 2.230 0.235 -1.074; N 1.902 -0.511 -0.055; C 2.947 -1.195 0.672; C 3.662 -0.251 1.629; C 2.336 -2.378 1.397; H -1.019 2.098 -2.378; H 0.075 3.271 -1.628; H -0.125 3.235 -3.388; H 2.024 2.156 -2.671; H 1.738 0.012 -3.888; H -0.021 0.189 -3.803; H 0.940 1.338 -4.750; H 3.668 -1.556 -0.071; H 2.966 0.123 2.384; H 4.072 0.602 1.088; H 4.480 -0.765 2.138; H 3.099 -2.921 1.957; H 1.862 -3.067 0.697; H 1.579 -2.039 2.110"}}, {"species": "triaz", "name": "the neutral radical of the 1,3-diisopropyltriazenido ligand", "formula": "C6H14N3", "smiles": "CC(C)[N]N=NC(C)C", "spin": "doublet", "⟨S²⟩_in_ωB97M-V": 0.764}], "run_times": ["search over shapes, conformers and spins, with the learned potential OrbMol-v2, 3 runs (23 to 47 atoms): 96 to 1,095 s each on 4 vCPUs (AMD EPYC).", "PBE0-D3(BJ) relaxations and vibrations, in the DFT code (47 atoms): 1,047 s on 32 vCPUs (AMD EPYC).", "single points in four functionals, with PBE0's charges and bond orders, in the DFT code (47 atoms): 712 s on 32 vCPUs (Intel Xeon).", "PBE0-D3(BJ) relaxations and vibrations, in the DFT code, 2 runs (23 to 24 atoms): 204 to 1,156 s each on 8 vCPUs (AMD EPYC).", "single points in four functionals, with PBE0's charges and bond orders, in the DFT code, 2 runs (23 to 24 atoms): 75 to 162 s each on 8 vCPUs (AMD EPYC).", "PBE0-D3(BJ) single points of the two unrelaxed fragments, in the DFT code (24 atoms): 19 s on 16 vCPUs (AMD EPYC)."]}